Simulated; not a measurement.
{"step": "CCCCC* → CCCC* + C*", "face": "Ru(0001)", "about": "Part of a survey of atoms and small clusters of C, B, Si and P, some with N or O, which a precursor or co-reactant might leave in the thermal atomic layer deposition of Ru on itself. The slab was cut from the crystal at rev-vdW-DF2's lattice (a = 2.711, c = 4.276 Å), and is 6.4 Å thick, with its lowest 50% of atoms held. In rev-vdW-DF2's tests of this slab with Cl, CO and an adatom, a finer k-mesh than the energies' moved an energy of adsorption by up to 0.01 eV (0.5%), a wider cell (where the site was the same) by 0.01 eV (0.6%), and more held layers by 0.07 eV (3.3%), where the percentages are of those energies' mean size.", "method": "Plane-wave PAW DFT in our DFT code. rev-vdW-DF2 made the structures and vibrations, from starts that learned potentials proposed, and r²SCAN+rVV10, optB88-vdW and RPBE are single points on those structures. optB88-vdW is close kin to rev-vdW-DF2, so their agreement shows little, and RPBE has no dispersion, so it binds large fragments too weakly. A star marks what is adsorbed. Each fragment is alone in its cell on a clean face, where a film that grows is crowded and rough. Energies are electronic, with no zero-point energy unless they say so. The slab is Ru64, with its lowest 32 atoms held, in a cell of 1.02 nm² by 22.5 Å, with a dipole correction. Its k-mesh is 2×2 shifted for structures and 3×3 shifted for energies, which are extrapolated from a Gaussian smearing of 0.2 eV. Each energy had a search for lower electronic states. rev-vdW-DF2's also tested for a magnet, and the other methods have spin only where it found one. Wavenumbers are with the slab held still, so by the reduced mass the stretch of a bond to one of its atoms is too low, by up to about half where that atom is much the lighter. Reactants and products are each at their lowest found, and apart, from runs that aren't among those timed here. Atoms count as bonded within 1.22 times the sum of their covalent radii plus 0.1 Å, and hollows of different stacking aren't told apart.", "search": "The learned potential PET-MAD began 18 scans and 40 guesses with the bonds half made, and refined the lowest, which it also tried at 24 other places. Another learned potential climbed from 32 copies of the lowest tops. DFT tried 4 of the lowest paths, and a lower one may exist. Moves between sites and conformers are taken to be faster than the step. One calculator jumped between all these structures, which is the likely cause of any warning on its trajectory's energy.", "known_errors": ["Against 15 barriers of small molecules on Ru, Rh, Ir and NiAl, derived from measurements (three are those of functionals that match molecular beams, one of them RPBE), the mean absolute error was 0.41 eV (46% of the mean size) in rev-vdW-DF2, 0.50 (55%) in r²SCAN+rVV10, 0.35 (39%) in optB88-vdW and 0.16 (18%) in RPBE. On average rev-vdW-DF2 put the 7 from the gas 0.56 eV (77%) too low, the 5 splittings on the surface 0.29 eV (31%) too low and the 3 recombinations 0.28 eV (22%) too high. In rev-vdW-DF2, 29 differences between them of over 0.2 eV (0.87 on average) were 58% off, and 86% had the right sign. So rev-vdW-DF2 missed our pass mark (0.2 eV and 25%, with differences under 50% off and 85% right in sign). RPBE met it. Trends between faces are barely tested. No measured case had a halogen, a precursor or a large ligand, or was on Mo or a silicide.", "No measured case had B, Si, P, a bare cluster or a C–C scission, and the error in an energy of formation grows with each atom.", "A random 162 steps were searched again on PET-MAD alone, about three times as hard and from another seed. In rev-vdW-DF2 its top was over 0.1 eV lower (about 14% of a typical barrier) in 24, and that much higher in 11. Only 10 of the lower ones were converged saddles that lead to the products, and those were at most 0.5 eV lower.", "As a test of the program alone, VASP made r²SCAN+rVV10 single points on the same structures for 1099 steps of smaller fragments without spin. Its barriers differed from our DFT code's by a mean 0.004 eV (0.6% of their mean size), and by at most 0.03."], "outcome": "The top is a saddle that was converged on DFT's forces, with a negative curvature along its mode. DFT relaxations from its two sides gave the structures before and after it. Those could stop at 0.05 eV/Å, so either may be a shelf and no true minimum.", "top_above_the_reactants_eV": {"rev-vdW-DF2": 1.04, "r²SCAN+rVV10": 1.03, "optB88-vdW": 1.05, "RPBE": 1.07, "range": "0.04 eV, 4% of their mean size (0.02 eV without RPBE)"}, "reaction_energy_eV": {"rev-vdW-DF2": -0.21, "r²SCAN+rVV10": -0.32, "optB88-vdW": -0.21, "RPBE": -0.19, "range": "0.13 eV, 56% of their mean size (0.11 eV without RPBE)", "signs": "agree"}, "rates": {"about": "By transition-state theory, at kT/h over the highest in free energy of the top and the two sides, with no tunnelling, diffusion or count of equivalent paths. Where two fragments meet, a constant is per site, and is to be multiplied by both coverages. The adsorbate's atoms vibrate harmonically on a rigid slab, with imaginary modes and those under 50 cm⁻¹ raised to that, which understates the entropy of what is loosely bound.", "°C": [200, 300, 400], "forward": {"rev-vdW-DF2_zero_point_change_to_the_top_eV": -0.04, "rev-vdW-DF2_prefactor_over_the_top_at_300_°C_per_s": "5.9e+12", "log10_rate_constant_per_s": {"rev-vdW-DF2": [2.1, 4.0, 5.4], "r²SCAN+rVV10": [2.2, 4.1, 5.4], "optB88-vdW": [2.0, 3.9, 5.2], "RPBE": [1.8, 3.8, 5.1], "range": [0.4, 0.3, 0.3], "range_without_RPBE": [0.2, 0.2, 0.2]}}, "backward": {"rev-vdW-DF2_zero_point_change_to_the_top_eV": -0.02, "rev-vdW-DF2_prefactor_over_the_top_at_300_°C_per_s": "7.2e+12", "log10_rate_constant_per_s": {"rev-vdW-DF2": [-0.2, 2.1, 3.7], "r²SCAN+rVV10": [-1.3, 1.2, 2.9], "optB88-vdW": [-0.3, 2.0, 3.6], "RPBE": [-0.4, 2.0, 3.6], "range": [1.1, 0.9, 0.8], "range_without_RPBE": [1.1, 0.9, 0.8]}}}, "in_rev-vdW-DF2": {"apart": {"CCCCC*": "C to 3 Ru (×3); C to 1 Ru (×2)", "C*": "C to 3 Ru", "CCCC*": "C to 3 Ru (×2); C to 2 Ru (×2)"}, "along_the_path": {"before": {"eV_against_the_top_on_the_structures_mesh": -0.69, "parting_C4–C5_Å": 1.42, "bonded": "C to 3 Ru (×3); C to 2 Ru (×2)"}, "top": {"eV_against_the_top_on_the_structures_mesh": 0.0, "parting_C4–C5_Å": 2.03, "bonded": "C to 3 Ru (×2); C to 2 Ru (×3)"}, "after": {"eV_against_the_top_on_the_structures_mesh": -0.76, "parting_C4–C5_Å": 3.07, "bonded": "C to 3 Ru (×3); C to 2 Ru (×2)"}}, "at_the_top": {"bonds_to_the_slab_Å": {"C1–Ru(s)": [1.95, 2.13, 2.24], "C2–Ru(s)": [2.23, 2.33], "C3–Ru(s)": [2.18, 2.23], "C4–Ru(s)": [2.03, 2.21], "C5–Ru(s)": [1.94, 1.95, 1.98]}, "own_bonds_Å": {"C1–C2": 1.35, "C2–C3": 1.36, "C3–C4": 1.37}, "bader_charge_e": -1.59, "bader_charges_e": {"C1": -0.36, "C2": -0.22, "C3": -0.3, "C4": -0.17, "C5": -0.55}, "work_function_eV": {"clean": 5.3, "with_it": 5.35}, "d_band_centre_of_the_bonded_atoms_when_clean_eV": -1.46, "largest_move_of_a_slab_atom_Å": 0.14, "wavenumbers_cm-1": "366i 160 216 288 309 371 403 422 461 476 489 538 865 1369 1632", "structure_Å": "C1 0.00 0.00 1.40; C2 -1.00 0.78 1.85; C3 -1.56 2.02 1.78; C4 -2.32 3.14 1.64; C5 -4.21 2.59 1.13; Ru(s) -1.55 -0.64 0.08; Ru(s) -0.11 1.82 0.09; Ru(s) 1.29 -0.62 0.07; Ru(s) -2.81 1.73 0.02; Ru(s) -1.52 4.18 0.10; Ru(s) -5.61 1.74 0.09; Ru(s) -4.21 4.23 0.08"}}, "run_times": ["a search for a fragment's poses with the learned potential PET-MAD (69 atoms): 545 s on 16 vCPUs (Intel Xeon).", "a search for a step's saddles with the learned potential PET-MAD (69 atoms): 764 s on 16 vCPUs (Intel Xeon).", "rev-vdW-DF2 search for a saddle and its ends in our DFT code, with the learned potential PET-MAD choosing the steps, 2 runs (69 atoms): 365 to 1,171 s each on 16 vCPUs (AMD EPYC, Intel Xeon).", "rev-vdW-DF2 relaxation of a slab in our DFT code (64 atoms): 29 s on 16 vCPUs (AMD EPYC).", "rev-vdW-DF2 single point on a slab in our DFT code, with a search for lower electronic states, 3 runs (64 to 69 atoms): 16 to 310 s each on 16 vCPUs (AMD EPYC).", "r²SCAN+rVV10 single point on a slab in our DFT code, with a search for lower electronic states, 2 runs (64 to 69 atoms): 130 to 149 s each on 16 vCPUs (AMD EPYC).", "optB88-vdW single point on a slab in our DFT code, with a search for lower electronic states, 2 runs (64 to 69 atoms): 32 to 50 s each on 16 vCPUs (AMD EPYC).", "RPBE single point on a slab in our DFT code, with a search for lower electronic states, 2 runs (64 to 69 atoms): 24 to 55 s each on 16 vCPUs (AMD EPYC, Intel Xeon).", "searches for saddles and their ends with a learned potential, and not DFT (69 atoms): 11 s on one shared H100.", "rev-vdW-DF2 force constants of an adsorbate by finite differences in our DFT code (69 atoms): 333 s on 16 vCPUs (AMD EPYC)."]}